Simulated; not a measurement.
{"formula": "Ni4GeSi3", "space_group": "Pm", "property": "surface energy and work function", "of": {"face": "(0 0 1)", "terminations": ["Ge, with Ni at 0.61 Å beneath it as cut", "Si, with Ni at 0.62 Å, Ni at 1.28 Å, Si at 1.88 Å and Si at 2.79 Å beneath it as cut"]}, "method": {"name": "r²SCAN on a slab", "program": "dft", "known_error": "In our r²SCAN tests, work functions were 0.2 eV too low on average and up to 0.7 (37 faces of 16 crystals), and five elements' mean surface energies within 21% of measurement; compounds' are untested."}, "notes": ["The slab has no spin, so any moment that Ni would take up at the face is left out.", "The surface stress is rough: in our test on one face of a metal, it went from 0.8 to 1.9 N/m with the mesh and the thickness.", "The slab's two sides differ, so its energy and stress are their means, and any pair of numbers is in the order of the terminations.", "The slab is bare and stoichiometric. A learned potential (PET-OMat) chose its cut and starting positions, from which r²SCAN relaxed it, with its middle held. A reconstruction may have been missed, and no other thickness was tried."], "structure": {"cell": {"a": 5.172, "b": 3.357, "c": 5.644, "beta": 90.07}, "sites": [["Ni", "1a", 0, 0, 0], ["Ni", "1a", 0.4943, 0, 0.8825], ["Ni", "1b", 0.0183, 0.5, 0.3692], ["Ni", "1b", 0.5029, 0.5, 0.4931], ["Ge", "1a", 0.8227, 0, 0.6017], ["Si", "1a", 0.3247, 0, 0.2672], ["Si", "1b", 0.1895, 0.5, 0.7735], ["Si", "1b", 0.6863, 0.5, 0.1059]], "relaxed_in": "r²SCAN", "starting_structure": "a calculated one from the Open Quantum Materials Database", "slab": {"atoms": 48, "thickness_A": 16.9, "surface_cell": {"a": 5.17, "b": 6.71, "gamma": 90.0}}}, "values": {"mean_surface_energy_J_per_m2": 1.64, "work_function_eV": [4.56, 4.51], "mean_tensile_surface_stress_averaged_over_directions_N_per_m": 0.8, "outer_atoms_move_out_from_slab_middle_A": [{"Ge": {"least": -0.07, "greatest": 0.06}}, {"Si": {"least": -0.51, "greatest": -0.09}}]}, "ground_state": {"method": "r²SCAN", "program": "dft", "energy_above_hull_meV_per_atom": 23, "magnetic_order": "none"}, "notes_on_the_results": {"notes": ["Relaxing doubles the face's cell.", "The cut breaks 11.5 Ge–Si (2.71 Å), 11.5 Ni–Ge (2.32 to 2.43 Å), 11.5 Ni–Ni (2.77 Å) and 11.5 Ni–Si (2.27 to 2.45 Å) bonds per nm², for the two new faces together."]}, "run_times": {"this_property": ["The learned potential PET-OMat, first guess at the structure, which DFT may not use (8 atoms): 11 s on 4 vCPUs (AMD EPYC).", "The learned potential PET-OMat, screening and relaxations of candidate slabs, 4 runs (at most 112 atoms): from 65 s (1 face) to 5.0 min (14 faces) on 16 vCPUs, summing to 8.6 min.", "r²SCAN relaxation in a fixed cell, 5 runs (cell with vacuum): from 34 s (24 atoms, 55 k-points, 4 steps) to 2.6 min (48 atoms, 42 k-points, 5 steps) on 16 vCPUs (AMD EPYC), summing to 7.5 min.", "r²SCAN single point, 10 runs: from 22 s (8 atoms, 2,312 k-points) to 4.2 min (48 atoms, 99 k-points, cell with vacuum) on 16 vCPUs (AMD EPYC), summing to 14 min.", "Together these used 8.0 vCPU-hours.", "These runs were for 5 cuts of its faces together."]}}